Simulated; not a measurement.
{"formula": "RbBa2(N3)5", "space_group": "P2/c", "property": "large polarons", "method": {"name": "r²SCAN, by Fröhlich's model and Feynman's solution of it, from the band masses, the Born charges and the vibrations at Γ", "program": "dft", "known_error": "In our tests on six simple semiconductors and halides, the electrons' coupling lay within 20% of the value that follows from measurements in five (listed by Devreese, arXiv:cond-mat/0004497) and was half of it in CuCl (whose measured phonon we took from memory), and holes, edges of d or f bands and compounds of Pb, Bi or Po weren't tested."}, "notes": ["Masses are in electron masses, at the polar phonons' energy from each band edge, and α is the Fröhlich coupling. The model leaves out short-range forces, which can trap a carrier whatever its α.", "Here k is in the reciprocal vectors of the cell that is given.", "The remaining notes are on the crystal's structure and ground state.", "r²SCAN makes azides too stable beside N₂. So an azide can seem stable though the real one would release energy by giving off N₂.", "The gap in r²SCAN is typically 20 to 30% too narrow, by our tests."], "values": {"electron_frohlich_coupling": 6.86, "electron_polaron_binding_meV": null, "electron_polaron_mass_m_e": null, "hole_frohlich_coupling": 11.2, "hole_polaron_binding_meV": null, "hole_polaron_mass_m_e": null, "mean_longitudinal_polar_phonon_meV": 28}, "structure": {"cell": {"a": 8.705, "b": 5.642, "c": 14.606, "beta": 126.47}, "sites": [["Rb", "2e", 0, 0.0785, 0.25], ["Ba", "4g", 0.3126, 0.4974, 0.0502], ["N", "2a", 0, 0, 0], ["N", "2d", 0.5, 0, 0], ["N", "2f", 0.5, 0.0046, 0.25], ["N", "2f", 0.5, 0.2122, 0.25], ["N", "2f", 0.5, 0.7968, 0.25], ["N", "4g", 0.0889, 0.4937, 0.1365], ["N", "4g", 0.1336, 0.0037, 0.9985], ["N", "4g", 0.1626, 0.4398, 0.7305], ["N", "4g", 0.2353, 0.3751, 0.8239], ["N", "4g", 0.4277, 0.1733, 0.4468]], "relaxed_in": "r²SCAN", "starting_structure": "a measured one from the Crystallography Open Database"}, "ground_state": {"method": "r²SCAN", "program": "dft", "energy_above_hull_meV_per_atom": 49, "magnetic_order": "none"}, "notes_on_the_results": {"notes": ["ε∞ is 2.95 and ε₀ is 7.88, and 1/ε∞ − 1/ε₀, as a mean over directions, is 0.213. The longitudinal polar modes that screen most lie between 18 and 31 meV.", "Electrons, at the zone-boundary point k = (0, 0.5, 0): the conductivity mass is 1.7, and α uses ⟨√m⟩² = 1.8. Summed over the polar modes, α is 6.86, and with a mean phonon of 28 meV the length √(ħ/2mω) is 8.6 Å. The polaron is bound by 219 meV, and its mass is 44. With the band's anisotropy, the coupling is taken to add to the polaron's mass as α = 7.76 would in a round band. By direction and band, the masses run from about 1.0 to 4.2 or more, so one mass stands for them only roughly. The polaron's binding and mass count as no value, since so strongly coupled a carrier may well trap itself and hop, which a large polaron's model doesn't describe.", "Holes, at Γ: the conductivity mass is 4.3, and α uses ⟨√m⟩² = 4.8. Summed over the polar modes, α is 11.17, and with a mean phonon of 27 meV the length √(ħ/2mω) is 5.4 Å. The polaron is bound by 441 meV, and its mass is 1300. By direction and band, the masses run from about 2.8 to 11 or more, so one mass stands for them only roughly. The polaron's binding and mass count as no value, since so strongly coupled a carrier may well trap itself and hop, which a large polaron's model doesn't describe. Another valley at the zone-boundary point k = (0, 0.5, 0), 0.07 eV further from the gap, is left out."]}, "run_times": {"this_property": ["r²SCAN DFPT Γ-point phonons, permittivity and Born charges with their ground state (36 atoms, 18 k-points, further k-points of its own for the field's response): 67 s on 16 vCPUs (AMD EPYC).", "r²SCAN single point with band energies, 5 runs (36 atoms, 18 k-points): from 5 s (bands at 13 k-points) to 28 s (bands at 105 k-points) on 16 vCPUs (AMD EPYC), summing to 68 s.", "Together these used 36 vCPU-minutes."]}}